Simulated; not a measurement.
{"formula": "Na3AgU2S6", "space_group": "C2/m", "property": "band gap", "method": {"name": "HSE06, without phonons or spin–orbit coupling", "program": "dft", "known_error": "We have no test on such magnets, and in our tests on four magnetic dioxides of actinides HSE06 missed the measured gap by 0.3 eV on average."}, "notes": ["The least direct gap is taken within one spin.", "HSE06's band edges were sought on its k-mesh, at points where the ground state's bands lie at or near their edges, and where its own levels pointed to a narrower gap. So a place that symmetry doesn't fix is usually taken from those bands, and is only rough.", "HSE06 with spin–orbit coupling isn't set up here for magnets.", "Spin–orbit coupling, which is left out, splits a partly filled f shell, and may change this gap markedly.", "Coordinates of k are in the reciprocal axes of the conventional cell.", "The remaining notes are on the crystal's structure and ground state.", "A partly filled 5f shell has several states in r²SCAN, and a calculation can end in one that is up to 0.1 eV per atom above the lowest, with another gap and another ranking of the magnetic orders.", "The ground state's moments on uranium are the spins alone, without the orbital moments that spin–orbit coupling brings. The real moments on uranium, and their order, may be quite different, or they may vanish.", "r²SCAN puts the filled 5f levels of uranium too high and the empty ones too low, which can close a gap, and then makes its magnetic order unreliable.", "The ground state's two gaps alone don't show whether spin–orbit coupling has inverted the bands.", "r²SCAN can give a metal moments that are too large, or that the real one lacks, and can choose the wrong order."], "caution": "Some of these results are doubtful; see the notes after them.", "values": {"band_gap_eV": 2.21, "gap_type": "indirect", "valence_top_at": "zone-boundary point k = (0, 0, 0.5)", "conduction_bottom_at": "near k = (0, 0.67, 0)", "least_direct_gap_eV": 2.26, "least_direct_gap_at": "zone-boundary point k = (0, 1, 0)", "band_gap_with_spin_orbit_eV": null}, "structure": {"cell": {"a": 6.901, "b": 11.925, "c": 7.006, "beta": 109.2}, "sites": [["Na", "2a", 0, 0, 0], ["Na", "4g", 0, 0.341, 0], ["Ag", "2d", 0, 0.5, 0.5], ["U", "4h", 0, 0.1674, 0.5], ["S", "4i", 0.2259, 0, 0.7311], ["S", "8j", 0.2468, 0.1756, 0.2694]], "relaxed_in": "r²SCAN", "starting_structure": "a calculated one from the Alexandria database"}, "ground_state": {"method": "r²SCAN", "program": "dft", "energy_above_hull_meV_per_atom": 7, "band_gap_eV": 0.0, "band_gap_with_spin_orbit_eV": 0.09, "magnetic_order": "ferromagnetic", "kind_of_order_is_decided_in_this_method": false}, "notes_on_the_results": {"notes": ["Both edges belong to the majority spin.", "HSE06's state is the lower of two that were found with the d or f orbitals filled differently, by 47 meV per atom.", "The structure was relaxed as a metal's, since r²SCAN leaves it no gap.", "The remaining notes are on the crystal's structure and ground state.", "The magnetic order is undecided, since the lowest states are too close to rank with confidence.", "The ground state's bands, in r²SCAN, touch or overlap only slightly, and that functional can close a real gap."]}, "run_times": {"this_property": ["HSE06 single point with band energies, 2 runs (12 atoms, 63 k-points, bands at 11 k-points, spin-polarised): 6.3 to 13 min each on 16 vCPUs.", "PBEsol+U single point, 2 runs (12 atoms, 12 k-points, spin-polarised): 13 s to 2.6 min each on 4 vCPUs (Intel Xeon).", "PBEsol+U search for the lowest filling of the orbitals (12 atoms, 12 k-points, spin-polarised, light settings): 3.1 min on 4 vCPUs (Intel Xeon).", "Together these used 5.4 vCPU-hours."]}}